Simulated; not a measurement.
{"material": "amorphous Fe₇₄P₁₈B₈", "nominal_atomic_percent": {"B": 8.0, "Fe": 74.0, "P": 18.0}, "how_its_cells_were_made": "The learned potential PET-OMat-S 1.0 cooled 4 melts of about 100 atoms (starting temperature 2400 to 2500 K) at 65 to 68 K/ps, with its pressure corrected to DFT's, to 45% of their starting temperature, and then to 300 K in a few ps. VASP, in r²SCAN at one k-point, with collinear spin from a ferromagnetic start, then relaxed each glass's atoms and volume at 0 K. So fast a quench leaves more disorder than a real glass has, and the composition may really crystallise or unmix.", "cell": "Number 3 of 4. One cell's values scatter about the glass's.", "atoms_in_the_cell": {"B": 8, "Fe": 74, "P": 18}, "structure": {"method": "A learned potential's quench, relaxed in r²SCAN by VASP.", "cubic_cell_side_angstrom": 10.404, "positions_angstrom": {"B": [[1.29, 2.24, 3.12], [0.36, 5.36, 9.63], [9.14, 2.78, 6.41], [6.22, 1.01, 8.59], [0.8, 7.07, 9.19], [1.82, 2.06, 0.15], [7.82, 2.28, 5.25], [5.05, 0.51, 4.95]], "Fe": [[0.94, 7.36, 5.69], [2.86, 0.85, 4.28], [4.67, 0.92, 10.28], [1.06, 3.44, 9.23], [5.69, 9.33, 9.17], [2.62, 3.72, 7.3], [3.68, 10.09, 6.37], [0.9, 0.18, 2.94], [4.46, 8.34, 0.86], [4.49, 2.12, 7.9], [2.24, 7.98, 10.29], [8.11, 3.76, 2.31], [4.51, 6.99, 9.13], [0.41, 4.08, 6.02], [8.67, 8.46, 5.73], [9.02, 1.84, 3.44], [4.45, 2.49, 5.32], [9.04, 6.51, 9.5], [8.75, 8.05, 1.46], [8.75, 0.67, 5.97], [9.85, 4.36, 0.62], [0.74, 5.7, 7.67], [7.68, 8.8, 3.62], [9.21, 0.09, 1.5], [6.15, 5.28, 2.44], [6.19, 7.3, 5.11], [6.35, 9.8, 1.59], [7.12, 3.73, 6.7], [4.48, 4.91, 4.88], [9.99, 7.9, 7.62], [8.31, 1.79, 8.12], [5.08, 5.1, 0.19], [6.68, 7.1, 0.15], [6.3, 1.4, 6.53], [9.26, 4.06, 8.34], [2.52, 7.5, 7.64], [0.44, 1.86, 4.96], [8.17, 6.43, 3.68], [5.04, 1.33, 2.98], [4.31, 6.75, 3.17], [0.19, 2.13, 1.39], [2.34, 3.48, 4.38], [1.78, 4.05, 1.43], [3.55, 3.21, 10.16], [0.36, 1.91, 7.35], [7.12, 7.62, 7.82], [5.77, 2.9, 1.14], [0.13, 4.06, 3.19], [10.35, 8.07, 3.56], [6.25, 9.47, 6.01], [10.37, 1.02, 9.68], [8.75, 6.02, 6.56], [4.07, 4.0, 2.64], [2.45, 1.29, 8.72], [7.33, 0.89, 10.31], [2.93, 1.9, 1.89], [7.02, 0.58, 4.19], [1.48, 9.55, 8.21], [1.92, 10.4, 0.49], [1.99, 5.85, 3.56], [7.44, 4.65, 0.12], [10.13, 8.89, 9.86], [6.3, 3.15, 9.03], [2.43, 5.55, 9.47], [3.16, 6.05, 1.25], [5.59, 5.71, 6.92], [0.67, 9.87, 5.82], [0.63, 6.49, 1.07], [3.58, 7.33, 5.33], [2.53, 8.3, 2.55], [6.39, 3.08, 3.96], [4.92, 9.16, 3.74], [8.72, 4.07, 4.81], [7.72, 9.9, 8.0]], "P": [[9.45, 10.13, 4.13], [4.33, 4.6, 8.47], [8.6, 5.9, 1.52], [3.47, 9.56, 9.23], [7.25, 1.53, 2.11], [2.41, 1.71, 6.39], [9.84, 10.25, 7.74], [7.3, 5.4, 8.44], [6.74, 5.15, 4.85], [7.8, 9.06, 10.1], [10.12, 5.92, 4.53], [2.3, 8.99, 4.63], [8.68, 2.65, 10.21], [4.89, 8.0, 7.09], [3.76, 10.21, 1.98], [0.59, 8.79, 1.5], [2.43, 5.5, 5.96], [6.28, 7.58, 2.43]]}}, "density": {"method": "The volume that VASP's r²SCAN gave after the learned potential's quench.", "known_error": "Against 31 measured amorphous metals it was 3% high on average, and its root-mean-square error in a change was 9%.", "g_per_cm3": 7.04}}